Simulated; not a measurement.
{"formula": "CsNa8B21O36", "space_group": "I-4", "property": "point defect", "of": {"defect": "B vacancy", "site": ["B", "2c", 0, 0.5, 0.25]}, "method": {"name": "r²SCAN supercell at one k-point, searched from several starting structures in PBEsol, corrected for its size, and set against HSE06's band edges", "program": "VASP 6.6.1, with our DFT code for the band edges and the permittivity, and pydefect 0.10.1 for the correction"}, "notes": ["Only the nearest neighbours are listed, so longer bonds may be left out.", "The remaining notes are on the crystal's structure and ground state.", "The gap in r²SCAN is typically 20 to 30% too narrow, by our tests."], "caution": "Some of these results are doubtful; see the notes after them.", "values": {"stable_charges": null, "transition_levels": null, "formation_energy_with_fermi_level_at_valence_band_top_eV": null, "formation_energy_with_fermi_level_in_mid_gap_eV": null}, "structure": {"cell": {"a": 15.045, "c": 6.599}, "sites": [["Cs", "2a", 0, 0, 0], ["Na", "8g", 0.1025, 0.3925, 0.9528], ["Na", "8g", 0.1734, 0.2119, 0.262], ["B", "2c", 0, 0.5, 0.25], ["B", "8g", 0.0177, 0.7851, 0.4811], ["B", "8g", 0.0463, 0.7374, 0.8413], ["B", "8g", 0.0878, 0.6135, 0.0722], ["B", "8g", 0.1044, 0.2131, 0.7226], ["B", "8g", 0.1182, 0.7688, 0.1728], ["O", "8g", 0.0258, 0.4225, 0.3735], ["O", "8g", 0.0414, 0.8021, 0.2892], ["O", "8g", 0.0501, 0.2436, 0.8709], ["O", "8g", 0.0559, 0.6407, 0.8878], ["O", "8g", 0.0708, 0.1952, 0.5305], ["O", "8g", 0.0722, 0.7503, 0.626], ["O", "8g", 0.1034, 0.7909, 0.9629], ["O", "8g", 0.1286, 0.6708, 0.2031], ["O", "8g", 0.193, 0.2024, 0.7541]], "relaxed_in": "r²SCAN", "starting_structure": "a calculated one from the Open Quantum Materials Database"}, "ground_state": {"method": "r²SCAN", "program": "our DFT code", "energy_above_hull_meV_per_atom": 0, "magnetic_order": "none"}, "notes_on_the_results": {"notes": ["Charges from +1 to −3 were calculated, in a supercell of 132 atoms whose images lie 11.1 Å apart. There, at one mean-value k-point, away from Γ, VASP relaxed 35 defect structures with PBEsol, and then, with r²SCAN, the best at each charge that the defect held. A relaxation stops, often at its first step in the second functional, once it is predicted to gain under 4 meV more in the first or 8 meV in the second, and that gain is counted. One that runs out of steps may have up to 50 meV left. The size correction (after Kumagai and Oba) uses a static permittivity of 7.7 to 8.4 by axis. Of three sites it is on the one that is lowest at a charge of −3, by 2.63 and 3.27 eV in PBEsol. Its other charges were started only there, and on another site its levels may differ. Of the six sites that B has, only three were calculated.", "The band edges are HSE06's, by our DFT code, 6.6 eV apart. Aligned by the mean electrostatic potential, HSE06's valence-band top lies 0.90 eV below r²SCAN's, and its conduction-band bottom 0.18 eV above r²SCAN's, whose gap is 5.48 eV with the supercell's settings. Unless it is said below, a deep level stays put while those edges move, so its depth changes by that edge's shift.", "The defect's levels aren't settled, since at a charge of +1 and −1 a run didn't finish or didn't settle.", "The study goes on without counting those runs of the defect, so none of the numbers below is settled. As the Fermi level rises through the gap, the defect's charge goes from +1 to −1, then −3. (+1/−1) lies 1.83 eV above the valence-band top and 4.72 eV below the conduction-band bottom. It takes more than one electron at once (negative U), and there the charge 0 lies 0.14 eV higher. (−1/−3) lies 2.64 eV above the valence-band top and 3.91 eV below the conduction-band bottom. It takes more than one electron at once (negative U), and there the charge −2 lies 0.23 eV higher.", "At a charge of −3, one O atom nearby moves 1.2 Å away from the site, and then has 2 B at 1.36 to 1.56 Å, while 2 other O atoms move 1.1 to 1.2 Å away from the site. At a charge of −1, one O atom nearby moves 1.3 Å away from the site, and then has 2 B at 1.35 to 1.54 Å, while 2 other O atoms move 1.1 to 1.2 Å, and two O have formed a bond of 1.46 Å. At a charge of +1, one O atom nearby moves 1.7 Å, and then has 1 B at 1.39 Å and 1 O at 1.46 Å, while one other O atom moves 1.6 Å, and 4 atoms have between them formed 2 O–O bonds of 1.46 Å.", "Formation energy, not settled: 2.03 eV with the Fermi level in mid-gap (2.92 eV at the valence-band top and −7.80 eV at the conduction-band bottom), under the conditions of growth that favour the defect most, with a chemical potential, counted from the element at 0 K, of −5.02 eV for B, in equilibrium with O₂ gas at 1000 K and 1 bar, solid Na₂B₄O₇ from the Materials Project and solid Cs₂Na₂B₁₀O₁₇ from the Materials Project. Under the conditions that favour it least, it costs 4.86 eV more. Where the energy is below zero, the defect would form until it had moved the Fermi level.", "At a charge of −1 the defect can capture an electron from the conduction-band bottom, which frees 3.68 eV. Its luminescence isn't settled, since its levels aren't, so these numbers are only for information. The atoms then move, by 5.5 amu^½ Å in mass-weighted distance, and give 4.22 eV to phonons, which is more than that, so it gives off no light. Of that relaxation, 0.33 eV is the correction for the cell's size, mostly for the ions' polarisation beyond it. The motion and its forces are only those within the cell. By the forces that set off that motion, the phonons' mean energy is 68 meV, and so the Huang–Rhys factor is 62. The two states' parabolas cross 0.02 eV up, which is the classical barrier to capture without light. Any error in HSE06's gap passes into these energies. This capture is at the level (−1/−2), 2.88 eV above the valence-band top and 3.68 eV below the conduction-band bottom. That isn't among the levels above, since the state at a charge of −2 misses being stable by 0.23 eV where it comes nearest. In that state, with one unpaired electron and 89% of the atoms' spin on two O, one O atom nearby moves 1.2 Å away from the site, and then has 2 B at 1.35 to 1.53 Å, while one other O atom moves 1.2 Å away from the site.", "At a charge of +1 and −1 at least one starting structure didn't settle, or rearranged the whole cell, and is left out. At a charge of −1 or above, the vacancy's holes can bond the anions around it in many ways. So further starting structures brought those anions together, or moved one towards the empty site. The most promising new structures, if any, were also relaxed in r²SCAN, and count where it finds them clearly lower. A still lower one isn't ruled out."], "on_the_method": {"known_error": "This sort of defect wasn't checked systematically, but donors' levels deeper than 0.1 eV were 0.4 eV from measured ones on average, and anion vacancies' 0.6 eV; formation energies were 0.5 eV off for Schottky and Frenkel pairs, nearly all in halides, and a like calculation of neutral oxygen vacancies was 0.8 eV off."}}, "run_times": {"this_property": ["Our DFT code, r²SCAN single point (66 atoms, 24 k-points): 8 s on 16 vCPUs (AMD EPYC).", "Our DFT code, HSE06 single point (66 atoms, 3×3×3 k-mesh): 4.5 min on 32 vCPUs (Intel Xeon).", "Our DFT code, r²SCAN single point with band energies (66 atoms, 24 k-points, bands at 4 k-points): 14 s on 16 vCPUs (AMD EPYC).", "Our DFT code, r²SCAN DFPT Γ-point phonons, permittivity and Born charges with their ground state (66 atoms, 24 k-points): 1.9 h on 16 vCPUs (AMD EPYC).", "pydefect, finite-size charge corrections, 33 runs: 2 to 4 s each on 4 vCPUs, summing to 81 s.", "Its runs, timed or not, include those on the perfect crystal, and any on an element, but not those behind its hull of competing phases."]}}